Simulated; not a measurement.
{"formula": "BaSb2F12", "space_group": "P-1", "property": "orbital make-up of the electronic states", "method": {"name": "r²SCAN+rVV10, with Löwdin's projections of the states", "program": "our DFT code", "known_error": "In our tests on 61 crystals, our DFT code and VASP agreed within 0.05 eV on a centre and 1 point on a share nine times in ten, but another choice of orbitals often changes a share by 10 to 60% of itself, and typically moves a centre by 0.1 eV, or by 0.3 for an early metal's d and 0.7 for a metal's p."}, "notes": ["Our DFT code projects the states on free atoms' orbitals, made orthogonal by Löwdin's method, and our own script averages over energy, so counts and shares are approximate.", "A shell's centre is the mean energy of the middle 80% of its filled states, over all its element's atoms, and its marks are the means around their 10% and 90% points. Its count includes its share of the bonds, so a formally empty shell has one too.", "What a shell has below the lowest energy that is counted, as in the 2s bands of N, O and F, is left out, so its count can be short.", "Energies are from the valence-band top, and states are counted down to −12 eV, or −17 for Ba 5p and Sb 5s. A shell may have gaps between its marks, so its centre is a mean and needn't be a level. Weight in a distant band can pull a mark far out, and the centre too.", "The shares of the highest filled and the lowest empty state are means over any states that are degenerate with them. Those within 0.3 eV can differ, since a flatter band nearby can outweigh that state.", "The rest of the states lies in shells that aren't named, such as most elements' outer s, or in no orbital, as between the atoms. Most metals' empty p shells aren't projected on, so their neighbours' counts and shares take in part of that weight.", "The empty d shell of Ba is projected on for the shares, and not for the counts.", "The d shell of Ba is wide enough to take in part of the neighbours' states, so its weight in the filled states can be too high.", "These states are calculated without spin–orbit coupling, which would split Ba 5p and Sb 5p.", "The remaining notes are on the crystal's structure and ground state.", "The gap of a halide in r²SCAN+rVV10 is typically 25 to 35% too narrow, by our tests."], "values": {"filled_shells": {"Ba 5p": {"electrons_per_atom": 6.0, "centre_eV": -8.36, "lower_mark_eV": -8.4, "upper_mark_eV": -7.0}, "Sb 5s": {"electrons_per_atom": 0.6, "centre_eV": -6.57, "lower_mark_eV": -6.7, "upper_mark_eV": -6.4}, "Sb 5p": {"electrons_per_atom": 0.8, "centre_eV": -3.49, "lower_mark_eV": -3.8, "upper_mark_eV": -2.1}, "F 2p": {"electrons_per_atom": 5.6, "centre_eV": -1.41, "lower_mark_eV": -3.8, "upper_mark_eV": -0.2}}, "shares_within_0.3_eV_of_the_valence_band_top_percent": {"F 2p": 99, "the rest": 1}, "shares_within_0.3_eV_of_the_conduction_band_bottom_percent": {"Sb 5s": 42, "F 2p": 31, "Sb 5p": 1, "Ba 5d": 1, "the rest": 25}, "shares_of_the_highest_filled_state_percent": {"F 2p": 99, "the rest": 1}, "shares_of_the_lowest_empty_state_percent": {"Sb 5s": 40, "F 2p": 29, "the rest": 31}}, "structure": {"cell": {"a": 4.916, "b": 4.924, "c": 8.863, "alpha": 101.95, "beta": 91.98, "gamma": 96.94}, "sites": [["Ba", "1a", 0, 0, 0], ["Sb", "2i", 0.4023, 0.3105, 0.7181], ["F", "2i", 0.1254, 0.4638, 0.8501], ["F", "2i", 0.1724, 0.9657, 0.7027], ["F", "2i", 0.2405, 0.4017, 0.547], ["F", "2i", 0.3116, 0.8524, 0.3812], ["F", "2i", 0.3781, 0.336, 0.2176], ["F", "2i", 0.4593, 0.7797, 0.092]], "relaxed_in": "r²SCAN+rVV10", "starting_structure": "a calculated one from the Materials Project"}, "ground_state": {"method": "r²SCAN+rVV10", "program": "our DFT code", "energy_above_hull_meV_per_atom": 0, "magnetic_order": "none"}, "notes_on_the_results": {"notes": ["The highest energy at which Ba 5p holds most of the states is −8.24 eV, and the next band begins 1.45 eV above that.", "The remaining notes are on the crystal's structure and ground state.", "The crystal's relaxation began in space group P1 with 15 atoms in the primitive cell, and ended within 0.03 Å of the higher symmetry of space group P-1."]}, "run_times": {"this_property": ["Our DFT code, r²SCAN+rVV10 single point with density of states, 2 runs (15 atoms, 90 k-points, 1,008-point k-mesh for the density of states): 38 to 50 s each on 16 vCPUs.", "Of these, the runs added for the analysis of the shells used 10 vCPU-minutes.", "Of these, the runs added for the analysis of the band edges used 13 vCPU-minutes."]}}